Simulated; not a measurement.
{"formula": "Rh2Sn", "space_group": "Pnma", "property": "core-level shift in X-ray photoemission", "of": {"line": "Rh 3d", "reference": "rhodium, in space group 225"}, "method": {"name": "r²SCAN without spin–orbit coupling, with a core electron lifted to the Fermi level on one atom in a supercell of 48 atoms, and the valence electrons relaxed (ΔSCF). Our own script subtracts the reference crystal's result", "program": "VASP 6.6.1", "known_error": "Our only tests on magnets were ten lines of Fe, Co, Ni, NiO, Co₃Sn₂S₂, CuBi₂O₄ and VN (to which r²SCAN gives moments), of which divalent Cu's lay 1.5 eV below the measured one, and the others from 0.7 below to 0.4 above, while in ionic oxides without moments most lines were about 1 eV too high."}, "notes": ["The sites of Rh are numbered as the structure lists them, and a value without a site is the mean over its atoms.", "A positive shift is a higher binding energy than the reference's. The initial-state part is from the level's depth in the ground state, and the screening part is positive where the hole is screened less well than in the reference. Satellites, vibrations and surfaces are left out.", "The level's depth is from the crystal's own cell, and the screening part from two runs of the supercell with the same settings, with the hole and without. There the hole's atom is a species of its own, and the others may have softer PAW files.", "The reference was calculated at its measured structure."], "caution": "The crystal's structure or ground state is in some doubt; see the notes after the results.", "structure": {"cell": {"a": 5.544, "b": 4.235, "c": 8.039}, "sites": [["Rh", "4c", 0.0463, 0.25, 0.2245], ["Rh", "4c", 0.1688, 0.25, 0.5694], ["Sn", "4c", 0.1907, 0.25, 0.8988]], "relaxed_in": "r²SCAN", "starting_structure": "a measured one from the Crystallography Open Database"}, "values": {"binding_energy_from_the_fermi_level_eV": 306.52, "binding_energy_shift_eV": -0.68, "initial_state_part_eV": -0.82, "screening_part_eV": 0.14, "binding_energy_from_the_fermi_level_by_site_eV": {"Rh1": 306.47, "Rh2": 306.57}, "binding_energy_shift_by_site_eV": {"Rh1": -0.73, "Rh2": -0.63}, "initial_state_part_by_site_eV": {"Rh1": -0.83, "Rh2": -0.81}, "screening_part_by_site_eV": {"Rh1": 0.1, "Rh2": 0.19}, "counted_from": "the Fermi level", "reference_counted_from": "the Fermi level"}, "ground_state": {"method": "r²SCAN", "program": "our DFT code", "energy_above_hull_meV_per_atom": 0, "magnetic_order": "ferromagnetic", "kind_of_order_is_decided_in_this_method": false}, "notes_on_the_results": {"notes": ["The spins were started in the crystal's ferromagnetic order. The reference, rhodium, is calculated with no moments allowed, so any shift includes what the moments themselves do.", "The remaining notes are on the crystal's structure and ground state.", "The magnetic order is undecided, since the lowest states are too close to rank with confidence. DFT often gives a metal weak moments that the real one lacks, so this one's may not be real."]}, "run_times": {"this_property": ["VASP, r²SCAN ground state with its core levels, 2 runs: 19 s (1 atom, 25×25×25 k-mesh) and 19 min (12 atoms, 490 k-points, spin-polarised) on 16 vCPUs (AMD EPYC).", "VASP, r²SCAN ΔSCF core-level binding energy from a ground state and a core-hole run, 3 runs: from 7.0 min (27 atoms, 4×4×4 k-mesh) to 35 min (48 atoms, 32 k-points, spin-polarised) on 16 vCPUs, summing to 68 min.", "Together these used 24 vCPU-hours.", "Its runs, timed or not, include those on its reference."]}}